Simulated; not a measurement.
{"formula": "ErVO3", "space_group": "Pnma", "property": "band gap", "method": {"name": "HSE06, without phonons or spin–orbit coupling", "program": "our DFT code", "known_error": "In our tests on seven magnetic oxides of Ti or V, HSE06's gap was 0.9 to 2.2 eV wider than the measured one."}, "notes": ["HSE06's band edges were sought on its k-mesh, at points where the ground state's bands lie at or near their edges, and where its own levels pointed to a narrower gap. So a place that symmetry doesn't fix is usually taken from those bands, and is only rough.", "Real 4f levels can lie within the gap, and absorb light below it.", "HSE06 can hold up moments and open a false gap in a compound that is really a metal, as many with one d electron or a mixed valence are.", "Coordinates of k are in the reciprocal axes of the conventional cell.", "The remaining notes are on the crystal's structure and ground state.", "Er is calculated as trivalent, with its 4f electrons held in the core, so their moment and levels are left out. Its PAW file is pslibrary's, regenerated with an added f projector that was set by agreement with VASP.", "r²SCAN+U can choose the wrong magnetic order, or give one to a crystal that really has none."], "caution": "The crystal's structure or ground state is in some doubt; see the notes after the results.", "values": {"band_gap_eV": 2.44, "gap_type": "direct", "valence_top_at": "near k = (0.25, 0, 0)", "conduction_bottom_at": "near k = (0.25, 0, 0)", "least_direct_gap_eV": 2.44, "sizes_of_the_largest_moments_within_atomic_spheres_μB": {"V": 1.52}}, "measured": ["Measured: ordered moment 1.47 μB (single crystal, for V, 6 K, single-crystal neutron diffraction)."], "structure": {"cell": {"a": 5.658, "b": 7.486, "c": 5.219}, "sites": [["Er", "4c", 0.0738, 0.25, 0.4789], ["V", "4a", 0, 0, 0], ["O", "4c", 0.4525, 0.25, 0.6207], ["O", "8d", 0.1874, 0.5595, 0.6925]], "relaxed_in": "r²SCAN+U (U = 1 eV on V)", "starting_structure": "a calculated one from the Materials Project"}, "ground_state": {"method": "r²SCAN+U", "program": "our DFT code", "energy_above_hull_meV_per_atom": 0, "band_gap_eV": 0.99, "magnetic_order_without_4f_moments": "ferromagnetic", "kind_of_order_is_decided_in_this_method": false}, "notes_on_the_results": {"notes": ["Both edges belong to the majority spin.", "The valence bands are as high at Γ, to within 0.01 eV.", "The remaining notes are on the crystal's structure and ground state.", "The magnetic order is undecided, since the lowest states are too close to rank with confidence.", "The gap depends on the order: in r²SCAN+U, though on other k-points, another state, with opposed spins and no net moment, has a gap that is about 0.3 eV wider."]}, "run_times": {"this_property": ["Our DFT code, HSE06 single point with band energies, 2 runs (20 atoms, 32 k-points, bands at 5 k-points, spin-polarised): 7.9 to 13 min each on 16 vCPUs (Intel Xeon).", "Our DFT code, PBEsol+U single point, 2 runs (20 atoms, 18 k-points, spin-polarised): 6 to 11 s each on 16 vCPUs (Intel Xeon).", "Our DFT code, PBEsol+U search for the lowest filling of the orbitals (20 atoms, 18 k-points, spin-polarised, light settings): 58 s on 16 vCPUs (Intel Xeon).", "Together these used 5.8 vCPU-hours."]}}